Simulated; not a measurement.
{"material": "MgGa₂ on ZnO(0001)", "family": "contacts to zinc oxide and gallium oxide", "design": {"semiconductor": "ZnO", "face": "(0001)", "contact": "MgGa2"}, "name": "MgGa₂ on ZnO(0001)", "semiconductor": "ZnO", "semiconductor_face": "(0001)", "contact": "MgGa2", "contact_structure": "relaxed from COD 1523559", "contact_space_group": "P6_3/mmc", "spin": "none, so any magnetic order is left out", "terminating_element": null, "segregated_element": null, "method": "Periodic cells of alternating semiconductor and contact, each with two interfaces and its own orientation of the contact, which takes the strain. The learned potential PET-MAD chose each cell's endings and arrangement. Our DFT code then relaxed all but the semiconductor's middle in r²SCAN (PAW, 480 eV). A barrier joins r²SCAN's Fermi level to the bulk's HSE06 band edges through the electrostatic potential in that middle, with spin–orbit coupling in the valence edge. It is the named face's, and the interface energy is the mean of that face's and the opposite one's. The interface energy is against the bulk semiconductor and the strained contact, whose strain energy is the learned potential's, at the chemical potentials given, which are in the middle of any range that is left free, and against the pure element for any added atoms. That with no reservoir has each cell at the potentials that favour it least, of those that the two crystals allow. A relaxation has settled once its forces are under 0.12 eV/Å and the next step promises under 0.03 eV, or once they are under 0.35 eV/Å and two steps have gained under 0.03 eV.", "check_against_measurements": {"summary": "This method failed its comparison with measurements on such contacts. Against published electron barriers of 28 contacts on ZnO and β-Ga₂O₃, it was 0.57 eV off (root mean square), and 0.28 eV too low on average. The difference between two contacts was 0.75 eV off, which is worse than the 0.25 eV of predicting none, as it makes barriers vary with the metal far more than measured ones do. Compounds and interface energies are unchecked. That comparison came before the search was made to favour stoichiometric faces, and a rerun of most of its cases was still worse than predicting none. The calculated gaps of ZnO and β-Ga₂O₃ are only 2.50 and 4.19 eV, against a measured 3.35 (as quoted in Allen's thesis, University of Canterbury, 2008) and 4.88 (as quoted by Mock et al., Physical Review B 96, 245205, 2017), so hole barriers are probably too low. So these values are this method's, and aren't known to be a real contact's.", "properties": {}}, "notes": ["on this polar face the barrier is rough, as the potential's slope in the semiconductor's middle is followed in a straight line to the face", "every interface is clean and at 0 K; the search lets the outer 3 to 4 Å of each crystal mix, which for a reactive metal can take up most or all of the contact, as that may be only 11 Å thick", "the search is short and can miss the lowest arrangement, and the barriers have no image lowering or band bending", "the k-mesh is shifted to leave out the zone's centre, so states at a band's very edge aren't sampled; a negative barrier means that the Fermi level lies in the band, and its size is rough", "VASP supplied the band edges' small steps from the k-mesh to the true extrema, and the spin–orbit shift", "in choosing the cells, any more or less O than a stoichiometric face has was priced at whichever end of the semiconductor's range of chemical potentials favours it least", "the search could add or remove outer atoms, so the element that meets the contact needn't be the one that usually ends this face"], "caution": "Some of these results are doubtful; see the notes after them.", "electron_barrier_eV": -1.23, "hole_barrier_eV": 3.73, "hse06_band_gap_eV": 2.5, "interface_energy_J_per_m2": -2.56, "interface_energy_with_no_reservoir_J_per_m2": -0.74, "values_are": "means over the cells", "cells_without_a_result": 0, "barrier_standard_error_eV": 0.27, "barrier_standard_error_is": "from the 0.27 eV by which such a contact's cells usually scatter", "chemical_potentials_against_the_elements_eV": {"Zn": -1.64, "O": -1.64, "Mg": -0.22, "Ga": -0.11}, "cells": [{"contact_face": "(0001)", "contact_strains_percent": [0.1, 0.1], "area_angstrom2": 63.6, "formula": "Ga40Mg26O62Zn54", "electron_barrier_eV": -1.23, "hole_barrier_eV": 3.73, "interface_energy_J_per_m2": -2.56, "rough_electron_barrier_at_the_opposite_face_eV": 0.11, "depth_of_the_deepest_atom_whose_bonding_differs_from_the_bulks_angstrom": 5.1, "k_mesh": [4, 4, 1], "largest_force_eV_per_angstrom": 0.082, "relaxation_settled": true, "thickest_mixed_layer_angstrom": 0.9, "contact_atoms": 66, "contact_atoms_over_3.6_angstrom_from_the_semiconductors": 44, "structure_from_the_learned_potential": {"lattice_angstrom": [[-1.619, 8.415, 0.0], [-6.478, -5.61, 0.0], [-1.001, -3.645, 40.666]], "species": ["Ga", "Ga", "Ga", "Ga", "Ga", "Ga", "Ga", "Ga", "Mg", "Mg", "O", "O", "O", "O", "O", "O", "O", "Zn", "Zn", "Mg", "Mg", "Zn", "Zn", "Zn", "O", "O", "O", "O", "O", "O", "O", "Zn", "Zn", "Zn", "Zn", "Zn", "Zn", "Zn", "O", "O", "O", "O", "O", "O", "O", "Zn", "Zn", "Zn", "Zn", "Zn", "Zn", "Zn", "O", "O", "O", "O", "O", "O", "O", "Zn", "Zn", "Zn", "Zn", "Zn", "Zn", "Zn", "O", "O", "O", "O", "O", "O", "O", "Zn", "Zn", "Zn", "Zn", "Zn", "Zn", "Zn", "O", "O", "O", "O", "O", "O", "O", "Zn", "Zn", "Zn", "Zn", "Zn", "Zn", "Zn", "O", "O", "O", "O", "O", "O", "O", "Zn", "Zn", "Zn", "Zn", "Zn", "Zn", "Zn", "Zn", "Zn", "Zn", "O", "O", "Zn", "Zn", "O", "Zn", "O", "O", "Zn", "O", "O", "Mg", "O", "O", "O", "Mg", "O", "Mg", "Mg", "Mg", "Ga", "Mg", "O", "O", "Ga", "Ga", "Ga", "Ga", "Ga", "Ga", "Ga", "Mg", "Mg", "Mg", "Mg", "Ga", "Ga", "Ga", "Ga", "Ga", "Ga", "Ga", "Ga", "Mg", "Mg", "Mg", "Mg", "Ga", "Ga", "Ga", "Ga", "Ga", "Ga", "Ga", "Ga", "Mg", "Mg", "Mg", "Mg", "Ga", "Ga", "Ga", "Ga", "Ga", "Ga", "Ga", "Ga", "Mg", "Mg", "Mg", "Mg"], "cartesian_positions_angstrom": [[-4.045, 4.078, -14.424], [-6.323, -3.324, -14.229], [-7.079, 0.996, -13.937], [-1.551, 4.283, -14.181], [-3.958, -2.363, -13.768], [-4.671, 1.645, -13.645], [-0.411, 0.108, -12.937], [-3.039, -0.12, -12.866], [-6.396, -1.719, -11.921], [-3.193, 3.793, -11.868], [-8.093, 2.792, -10.972], [-3.153, -0.036, -10.822], [-1.604, 2.971, -10.872], [-4.698, 2.905, -10.819], [-6.43, -0.087, -10.751], [-5.077, -2.703, -10.731], [-3.29, 5.437, -10.735], [-6.359, 1.862, -10.388], [-1.544, -1.087, -10.24], [-6.597, -3.816, -10.124], [-5.064, 4.764, -10.111], [-3.216, 1.793, -10.09], [-4.746, -0.87, -9.991], [-1.597, 4.838, -9.9], [-6.458, 1.878, -8.341], [-1.594, -0.966, -8.254], [-6.518, -3.772, -8.178], [-4.922, 4.695, -8.161], [-3.218, 1.858, -8.16], [-4.826, -0.916, -8.07], [-1.615, 4.698, -8.007], [-8.065, 2.756, -7.561], [-4.876, 2.809, -7.563], [-3.31, 5.61, -7.485], [-6.442, 0.078, -7.49], [-4.924, -2.816, -7.48], [-1.613, 2.794, -7.46], [-3.161, -0.015, -7.484], [-4.874, -2.808, -5.526], [-6.468, 0.02, -5.536], [-3.221, 0.002, -5.534], [-4.862, 2.805, -5.591], [0.008, -0.012, -5.593], [-1.622, 2.804, -5.513], [-3.252, 5.614, -5.531], [-6.486, -3.762, -4.895], [-1.615, 4.686, -4.904], [-4.852, -0.933, -4.9], [-6.472, 1.885, -4.894], [-1.603, -0.934, -4.892], [-3.256, 1.875, -4.898], [-4.869, 4.666, -4.9], [-6.478, -3.74, -2.929], [-1.619, 4.675, -2.929], [-4.858, -0.935, -2.929], [-6.478, 1.87, -2.929], [-1.619, -0.935, -2.929], [-3.239, 1.87, -2.929], [-4.858, 4.675, -2.929], [-4.858, -2.805, -2.296], [-6.478, 0.0, -2.296], [-3.239, 0.0, -2.296], [-4.858, 2.805, -2.296], [0.0, 0.0, -2.296], [-1.619, 2.805, -2.296], [-3.239, 5.61, -2.296], [-4.858, -2.805, -0.316], [-6.478, 0.0, -0.316], [-3.239, 0.0, -0.316], [-4.858, 2.805, -0.316], [0.0, 0.0, -0.316], [-1.619, 2.805, -0.316], [-3.239, 5.61, -0.316], [-6.478, -3.74, 0.316], [-1.619, 4.675, 0.316], [-4.858, -0.935, 0.316], [-6.478, 1.87, 0.316], [-1.619, -0.935, 0.316], [-3.239, 1.87, 0.316], [-4.858, 4.675, 0.316], [-6.478, -3.74, 2.296], [-1.619, 4.675, 2.296], [-4.858, -0.935, 2.296], [-6.478, 1.87, 2.296], [-1.619, -0.935, 2.296], [-3.239, 1.87, 2.296], [-4.858, 4.675, 2.296], [-4.858, -2.805, 2.929], [-6.478, 0.0, 2.929], [-3.239, 0.0, 2.929], [-4.858, 2.805, 2.929], [0.0, 0.0, 2.929], [-1.619, 2.805, 2.929], [-3.239, 5.61, 2.929], [-4.937, -2.798, 4.92], [-6.452, -0.008, 4.914], [-3.263, 0.001, 5.033], [-4.838, 2.826, 4.948], [-0.011, -0.032, 4.89], [-1.605, 2.8, 4.92], [-3.215, 5.614, 4.946], [-6.471, -3.829, 5.694], [-1.586, 4.67, 5.512], [-4.933, -0.995, 5.678], [-6.479, 1.867, 5.466], [-1.594, -0.949, 5.545], [-3.216, 1.919, 5.47], [-4.903, 4.732, 5.438], [-3.487, -0.016, 7.524], [-1.069, 2.604, 7.689], [-4.627, -2.339, 8.222], [-6.508, 1.94, 7.457], [-4.907, 4.835, 7.414], [-3.144, 5.512, 7.941], [-4.929, 2.974, 7.929], [-1.738, -0.916, 7.666], [-8.133, 3.105, 7.858], [-1.417, 4.646, 7.55], [-3.163, 1.914, 7.867], [-6.098, 0.038, 7.914], [-6.305, -2.522, 9.194], [-3.658, -2.091, 9.951], [-3.244, 2.021, 9.962], [-4.875, 3.108, 9.942], [-2.875, 5.455, 9.96], [-8.219, 2.878, 9.89], [-1.16, 4.5, 9.905], [-6.17, 0.22, 9.937], [-1.834, -0.992, 9.968], [-6.601, -3.749, 10.665], [-4.758, -0.771, 10.869], [-4.5, 4.805, 10.736], [-6.523, 2.065, 10.455], [-1.802, 2.908, 10.912], [-3.121, 0.339, 10.883], [-1.92, 3.001, 12.825], [-2.704, 0.525, 12.799], [-6.064, 4.306, 12.779], [-2.607, 7.158, 13.239], [-3.617, 4.798, 13.353], [-5.909, -2.055, 13.236], [-6.587, 1.89, 13.387], [-1.111, 5.21, 14.649], [-4.097, 2.176, 14.581], [-0.199, 1.152, 14.573], [-3.562, -1.598, 14.537], [-6.584, 1.925, 16.042], [-3.641, 4.64, 16.048], [-5.89, -2.152, 16.007], [-2.409, 0.384, 16.182], [-4.871, 0.098, 16.79], [-1.848, 2.849, 16.733], [-6.063, 4.32, 16.832], [-2.497, 6.83, 16.795], [-0.751, 5.102, 18.173], [-4.329, 2.492, 18.162], [-0.321, 0.829, 18.194], [-3.334, -1.852, 18.148], [-4.84, 0.066, 19.577], [-1.841, 2.833, 19.514], [-6.02, 4.302, 19.511], [-2.517, 6.84, 19.553], [-6.586, 1.864, 20.256], [-3.572, 4.614, 20.298], [-5.901, -2.197, 20.311], [-2.39, 0.414, 20.321], [-1.124, 5.164, 21.664], [-4.104, 2.243, 21.711], [-0.002, 1.021, 21.654], [-3.45, -1.827, 21.68], [-6.6, 1.854, 22.926], [-3.525, 4.673, 23.059], [-5.88, -2.241, 23.082], [-2.413, 0.458, 23.048], [-4.908, 0.109, 23.655], [-1.883, 2.859, 23.839], [-5.91, 4.177, 23.778], [-2.518, 6.961, 23.761], [-0.878, 5.145, 25.111], [-4.157, 3.119, 25.7], [-0.112, 1.132, 25.154], [-3.414, -1.878, 25.186]]}, "structure_relaxed_in_r2scan": {"lattice_angstrom": [[-1.619, 8.415, 0.0], [-6.478, -5.61, 0.0], [-1.081, -3.745, 40.69]], "species": ["Ga", "Ga", "Ga", "Ga", "Ga", "Ga", "Ga", "Ga", "Mg", "Mg", "O", "O", "O", "O", "O", "O", "O", "Zn", "Zn", "Mg", "Mg", "Zn", "Zn", "Zn", "O", "O", "O", "O", "O", "O", "O", "Zn", "Zn", "Zn", "Zn", "Zn", "Zn", "Zn", "O", "O", "O", "O", "O", "O", "O", "Zn", "Zn", "Zn", "Zn", "Zn", "Zn", "Zn", "O", "O", "O", "O", "O", "O", "O", "Zn", "Zn", "Zn", "Zn", "Zn", "Zn", "Zn", "O", "O", "O", "O", "O", "O", "O", "Zn", "Zn", "Zn", "Zn", "Zn", "Zn", "Zn", "O", "O", "O", "O", "O", "O", "O", "Zn", "Zn", "Zn", "Zn", "Zn", "Zn", "Zn", "O", "O", "O", "O", "O", "O", "O", "Zn", "Zn", "Zn", "Zn", "Zn", "Zn", "Zn", "Zn", "Zn", "Zn", "O", "O", "Zn", "Zn", "O", "Zn", "O", "O", "Zn", "O", "O", "Mg", "O", "O", "O", "Mg", "O", "Mg", "Mg", "Mg", "Ga", "Mg", "O", "O", "Ga", "Ga", "Ga", "Ga", "Ga", "Ga", "Ga", "Mg", "Mg", "Mg", "Mg", "Ga", "Ga", "Ga", "Ga", "Ga", "Ga", "Ga", "Ga", "Mg", "Mg", "Mg", "Mg", "Ga", "Ga", "Ga", "Ga", "Ga", "Ga", "Ga", "Ga", "Mg", "Mg", "Mg", "Mg", "Ga", "Ga", "Ga", "Ga", "Ga", "Ga", "Ga", "Ga", "Mg", "Mg", "Mg", "Mg"], "cartesian_positions_angstrom": [[-4.034, 3.967, -14.354], [-6.321, -3.312, -14.164], [-7.119, 1.001, -14.02], [-1.536, 4.292, -14.243], [-3.952, -2.522, -13.598], [-4.686, 1.604, -13.631], [-0.429, 0.109, -12.973], [-3.068, -0.216, -12.853], [-6.355, -1.689, -11.934], [-3.21, 3.797, -11.851], [-8.102, 2.799, -11.0], [-3.152, -0.027, -10.8], [-1.602, 2.998, -10.883], [-4.704, 2.911, -10.785], [-6.419, -0.085, -10.742], [-5.069, -2.692, -10.71], [-3.291, 5.437, -10.707], [-6.373, 1.865, -10.424], [-1.541, -1.078, -10.252], [-6.606, -3.805, -10.156], [-5.064, 4.769, -10.094], [-3.22, 1.797, -10.084], [-4.74, -0.86, -9.972], [-1.589, 4.836, -9.904], [-6.464, 1.883, -8.346], [-1.594, -0.963, -8.25], [-6.524, -3.771, -8.198], [-4.925, 4.698, -8.143], [-3.217, 1.862, -8.147], [-4.829, -0.912, -8.046], [-1.611, 4.698, -8.001], [-8.067, 2.762, -7.571], [-4.88, 2.807, -7.571], [-3.304, 5.614, -7.493], [-6.446, 0.09, -7.495], [-4.934, -2.815, -7.483], [-1.609, 2.796, -7.464], [-3.158, -0.012, -7.486], [-4.879, -2.808, -5.522], [-6.469, 0.023, -5.53], [-3.218, 0.002, -5.527], [-4.864, 2.805, -5.587], [0.008, -0.01, -5.593], [-1.622, 2.804, -5.51], [-3.253, 5.614, -5.528], [-6.488, -3.762, -4.898], [-1.616, 4.688, -4.91], [-4.853, -0.93, -4.907], [-6.473, 1.888, -4.898], [-1.6, -0.934, -4.896], [-3.256, 1.877, -4.903], [-4.871, 4.668, -4.907], [-6.478, -3.74, -2.929], [-1.619, 4.675, -2.929], [-4.858, -0.935, -2.929], [-6.478, 1.87, -2.929], [-1.619, -0.935, -2.929], [-3.239, 1.87, -2.929], [-4.858, 4.675, -2.929], [-4.858, -2.805, -2.296], [-6.478, 0.0, -2.296], [-3.239, 0.0, -2.296], [-4.858, 2.805, -2.296], [0.0, 0.0, -2.296], [-1.619, 2.805, -2.296], [-3.239, 5.61, -2.296], [-4.858, -2.805, -0.316], [-6.478, 0.0, -0.316], [-3.239, 0.0, -0.316], [-4.858, 2.805, -0.316], [0.0, 0.0, -0.316], [-1.619, 2.805, -0.316], [-3.239, 5.61, -0.316], [-6.478, -3.74, 0.316], [-1.619, 4.675, 0.316], [-4.858, -0.935, 0.316], [-6.478, 1.87, 0.316], [-1.619, -0.935, 0.316], [-3.239, 1.87, 0.316], [-4.858, 4.675, 0.316], [-6.478, -3.74, 2.296], [-1.619, 4.675, 2.296], [-4.858, -0.935, 2.296], [-6.478, 1.87, 2.296], [-1.619, -0.935, 2.296], [-3.239, 1.87, 2.296], [-4.858, 4.675, 2.296], [-4.858, -2.805, 2.929], [-6.478, 0.0, 2.929], [-3.239, 0.0, 2.929], [-4.858, 2.805, 2.929], [0.0, 0.0, 2.929], [-1.619, 2.805, 2.929], [-3.239, 5.61, 2.929], [-4.948, -2.78, 4.927], [-6.452, -0.0, 4.908], [-3.255, 0.017, 5.02], [-4.831, 2.829, 4.95], [-0.012, -0.024, 4.884], [-1.604, 2.81, 4.915], [-3.215, 5.623, 4.941], [-6.48, -3.827, 5.691], [-1.585, 4.677, 5.511], [-4.916, -0.959, 5.642], [-6.478, 1.875, 5.459], [-1.599, -0.935, 5.549], [-3.207, 1.925, 5.514], [-4.906, 4.742, 5.424], [-3.519, -0.048, 7.577], [-1.088, 2.604, 7.701], [-4.63, -2.391, 8.269], [-6.528, 1.931, 7.438], [-4.912, 4.844, 7.395], [-3.15, 5.511, 7.953], [-4.96, 2.978, 7.918], [-1.747, -0.918, 7.639], [-8.145, 3.063, 7.894], [-1.418, 4.642, 7.532], [-3.158, 1.91, 7.814], [-6.106, 0.036, 7.952], [-6.326, -2.537, 9.168], [-3.678, -2.058, 9.935], [-3.255, 2.042, 9.926], [-4.901, 3.09, 9.89], [-2.911, 5.429, 9.925], [-8.21, 2.868, 9.872], [-1.173, 4.511, 9.934], [-6.18, 0.213, 9.943], [-1.832, -1.008, 10.014], [-6.589, -3.76, 10.688], [-4.75, -0.741, 10.938], [-4.563, 4.803, 10.74], [-6.524, 2.057, 10.508], [-1.806, 2.9, 10.855], [-3.114, 0.353, 10.79], [-1.915, 3.004, 12.784], [-2.652, 0.505, 12.74], [-6.022, 4.334, 12.765], [-2.535, 7.11, 13.046], [-3.581, 4.804, 13.406], [-5.929, -2.095, 13.233], [-6.53, 1.893, 13.378], [-1.102, 5.231, 14.68], [-4.039, 2.143, 14.552], [-0.266, 1.084, 14.512], [-3.57, -1.534, 14.478], [-6.547, 1.924, 16.036], [-3.623, 4.757, 16.076], [-5.934, -2.196, 16.015], [-2.44, 0.422, 16.17], [-4.882, 0.046, 16.835], [-1.901, 2.89, 16.738], [-6.02, 4.3, 16.823], [-2.461, 6.942, 16.85], [-0.822, 5.1, 18.184], [-4.299, 2.465, 18.15], [-0.313, 0.945, 18.184], [-3.275, -1.852, 18.159], [-4.892, 0.019, 19.581], [-1.85, 2.847, 19.565], [-5.94, 4.273, 19.546], [-2.481, 6.943, 19.598], [-6.536, 1.886, 20.336], [-3.496, 4.71, 20.326], [-5.887, -2.249, 20.325], [-2.454, 0.453, 20.327], [-1.064, 5.191, 21.68], [-4.092, 2.287, 21.76], [-0.034, 0.953, 21.704], [-3.474, -1.821, 21.721], [-6.54, 1.848, 23.079], [-3.47, 4.712, 23.087], [-5.914, -2.271, 23.09], [-2.439, 0.449, 23.086], [-4.892, 0.024, 23.749], [-1.899, 2.8, 23.868], [-5.881, 4.227, 23.719], [-2.514, 6.996, 23.835], [-0.952, 5.112, 25.105], [-4.339, 2.975, 25.68], [0.023, 1.086, 25.266], [-3.417, -2.047, 25.31]]}}], "notes_on_the_results": {"notes": ["in cell 1 one or more of the contact's atoms have at least four O neighbours, as in their oxide, which the mixed layer's thickness can miss; the barrier is that of this reacted interface", "in cell 1 the two interfaces together hold much more O than the semiconductor's formula gives, as the search could add and remove atoms; a real contact with less O to draw on could have another barrier", "at electron barriers under 0.37 eV the Fermi level is inside r²SCAN's own conduction band, whose electrons may hold the barrier up", "a negative interface energy may mean that the two crystals gain by reacting, or may come from where a free chemical potential was put in its range. The barrier is that of the arrangements found, and another search could give a different one", "the search could add or remove atoms at the chemical potentials given, as if from a reservoir, and the interface energy includes what that gained; had the two crystals been their only source, with pure elements left over, the same cells would give −0.74 J/m², or less if those elements reacted in turn"]}, "run_times": ["structure search with the learned potential PET-MAD (182 atoms): 894 s on 16 vCPUs (AMD EPYC).", "r²SCAN relaxation in our DFT code (182 atoms): 179 s on 16 vCPUs (AMD EPYC).", "r²SCAN single point in our DFT code (182 atoms): 2,851 s on 16 vCPUs (AMD EPYC)."]}